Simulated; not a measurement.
{"formula": "AgAsO3", "space_group": "R-3", "property": "Seebeck coefficient against doping and temperature", "of": {"carriers": "holes"}, "method": {"name": "Boltzmann equation at a constant relaxation time, on HSE06's bands with spin–orbit coupling, as our own script fitted them to its levels and r²SCAN's", "program": "The DFT code and BoltzTraP2 26.3.1", "known_error": "In our tests on 16 doped crystals with gaps under 1 eV in r²SCAN, it missed 66 measured coefficients by 20 μV/K in the median, and nine in ten by under 70."}, "notes": ["BoltzTraP2 interpolated the bands from 318 k-points that symmetry leaves distinct, and misses further points near the edges by about 1 meV.", "Each mass is that of one parabolic band with as many holes and the same conductivity or Seebeck coefficient.", "The values without an axis are for grains of all orientations side by side.", "While one sign of carrier conducts, the coefficient depends on how the relaxation time changes with energy, and not on its length. The second set of values has scattering in proportion to the density of states, which in doped crystals missed measurements by more, nearly always falling short, and sometimes had the wrong sign.", "Doping only moves the Fermi level in the static crystal's bands, which is crude at 10²¹ per cm³. Phonon drag and polarons are left out, and whether the crystal can be so doped or so heated isn't calculated.", "The remaining notes are on the crystal's structure and ground state.", "r²SCAN puts Cu's and Ag's filled d levels too high, so such a compound's gap is typically 0.8 to 1.5 eV too narrow, and can close."], "caution": "Some of these results are doubtful; see the notes after them.", "structure": {"cell": {"a": 4.899, "c": 17.199}, "sites": [["Ag", "6c", 0, 0, 0.1451], ["As", "6c", 0, 0, 0.3355], ["O", "18f", 0.0034, 0.3855, 0.9397]], "relaxed_in": "r²SCAN", "starting_structure": "a calculated one from the Materials Project"}, "values": {"net_doping_per_cm3": [1e+18, 1e+19, 1e+20, 1e+21], "seebeck_coefficient_microvolt_per_K": {"300 K": [732, 533, 336, 145], "600 K": [799, 600, 402, 206], "900 K": [830, 631, 433, 234]}, "seebeck_coefficient_with_scattering_by_density_of_states_microvolt_per_K": {"300 K": [703, 505, 308, 122], "600 K": [770, 572, 374, 178], "900 K": [806, 608, 410, 212]}, "seebeck_coefficient_by_axis_microvolt_per_K": {"a": {"300 K": [728, 530, 332, 143], "600 K": [797, 598, 400, 204], "900 K": [828, 630, 431, 233]}, "c": {"300 K": [734, 536, 338, 148], "600 K": [800, 602, 404, 207], "900 K": [831, 632, 434, 235]}}, "conductivity_over_relaxation_time_1e18_per_ohm_m_s": {"300 K": [0.017, 0.17, 1.7, 16], "600 K": [0.015, 0.15, 1.5, 14], "900 K": [0.013, 0.13, 1.3, 12]}, "conductivity_over_relaxation_time_by_axis_1e18_per_ohm_m_s": {"a": {"300 K": [0.012, 0.12, 1.2, 11], "600 K": [0.01, 0.1, 1.0, 9.7], "900 K": [0.0086, 0.086, 0.86, 8.2]}, "c": {"300 K": [0.027, 0.27, 2.7, 27], "600 K": [0.025, 0.25, 2.5, 24], "900 K": [0.021, 0.21, 2.1, 20]}}, "fermi_level_below_the_valence_band_top_eV": {"300 K": [-0.16, -0.1, -0.04, 0.04], "600 K": [-0.37, -0.25, -0.13, 0.0], "900 K": [-0.6, -0.42, -0.24, -0.05]}, "conductivity_mass_in_electron_masses": {"300 K": [1.7, 1.7, 1.7, 1.7], "600 K": [1.9, 1.9, 1.9, 2.0], "900 K": [2.2, 2.2, 2.2, 2.3]}, "seebeck_mass_in_electron_masses": {"300 K": [6.3, 6.3, 6.3, 5.8], "600 K": [5.3, 5.3, 5.3, 5.0], "900 K": [4.5, 4.5, 4.5, 4.3]}, "highest_power_factor_over_relaxation_time_1e10_W_per_m_K2_s": {"300 K": 35, "600 K": 61, "900 K": 67}, "doping_at_that_power_factor_per_cm3": {"300 K": 8e+20, "600 K": 1e+21, "900 K": 1e+21}, "seebeck_coefficient_at_that_power_factor_microvolt_per_K": {"300 K": 163, "600 K": 206, "900 K": 234}, "gap_of_these_bands_eV": 2.17}, "ground_state": {"method": "r²SCAN", "program": "dft", "energy_above_hull_meV_per_atom": 0, "magnetic_order": "none"}, "notes_on_the_results": {"notes": ["The bands are r²SCAN's, corrected by a fit to HSE06's own levels at 44 k-points. Near the edges the fit misses a point that is left out of it by about 1 meV, on average.", "The bands have a gap of 2.17 eV, against a gap of 0.99 eV in r²SCAN with spin–orbit coupling.", "Within 0.3 eV of their top, the valence bands have maxima at Γ (one valley) and at Γ (one valley, 0.02 eV lower).", "The highest power factor is sought among the dopings of 10¹⁷ to 10²¹ per cm³ that give the coefficient the carriers' own sign, and leave the Fermi level within 0.5 eV of the gap. At 600 and 900 K it is still rising at one of those limits.", "The remaining notes are on the crystal's structure and ground state.", "Learned potentials relaxed some other structures of this formula and put them higher, and DFT didn't calculate them, so one may still be lower."]}, "run_times": {"this_property": ["r²SCAN+SOC single point with band energies, 6 runs (10 atoms, 81 k-points): from 5 s (bands at 28 k-points) to 14 s (bands at 119 k-points) on 16 vCPUs (AMD EPYC), summing to 54 s.", "Gaussian-process model of a hybrid's correction to the bands, 3 runs: 1 s each on 4 vCPUs, summing to 3 s.", "HSE06+SOC single point with band energies, 2 runs (10 atoms, 32 k-points, light settings): 41 s (bands at 20 k-points) and 1.9 min (bands at 16 k-points) on 16 vCPUs.", "BoltzTraP2, band interpolation and Boltzmann transport (10 atoms, 6 bands, 318 irreducible k-points): 6 s on 4 vCPUs (Intel Xeon).", "BoltzTraP2, band interpolation and search for valleys (10 atoms, 6 bands, 318 irreducible k-points): 3 s on 4 vCPUs (Intel Xeon).", "Together these used 57 vCPU-minutes."]}}